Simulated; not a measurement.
{"formula": "Tl2GeF4", "space_group": "Fmm2", "property": "relaxed structure and formation energy", "method": {"name": "r²SCAN", "program": "our DFT code", "known_error": "On oxides and halides in our tests, it missed measured formation enthalpies by 0.07 eV per atom and volumes by 1% on average. Its competing phases and elements may have used any of our builds. Put on one zero, their energies agreed within 0.13 meV per atom in nine of ten, but about one magnetic run in fifty ended in another state."}, "notes": ["A learned potential took the relaxation's first steps, and DFT finished it. No distortion of lower symmetry was looked for, except any that an order of spins or orbitals brings, so the crystal may be unstable against one.", "The values with spin–orbit coupling rest on a further run, with no atom moved. All the others leave it out. In our tests on six compounds, our DFT code and VASP differed by 0.01 eV per atom on average in the coupling's effect on the formation energy.", "The hull is built from a list of measured and predicted phases of these elements, in the same method. Most of those were relaxed by a learned potential and then loosely by DFT, which in a few left the potential's cell as it was.", "Without spin–orbit coupling, which lowers free atoms of Tl, Pb, Bi and Po, the cohesive energy is too high.", "A label such as F1 counts that element's sites, in the structure's order.", "The formation energy is relative to hcp Tl, diamond Ge and F₂ molecules.", "Our list of phases has no other structure of this formula, so none was compared.", "Without spin–orbit coupling, the gap in r²SCAN of a halide of Tl or Pb is typically about 10% too narrow.", "With spin–orbit coupling a gap in r²SCAN is usually too narrow, so it needn't be nearer the real one than the gap without."], "structure": {"cell": {"a": 7.805, "b": 9.978, "c": 8.16}, "sites": [["Tl", "8b", 0.25, 0.25, 0], ["Ge", "4a", 0, 0, 0.2293], ["F", "8c", 0, 0.2053, 0.2797], ["F", "8d", 0.1764, 0, 0.3793]], "relaxed_in": "r²SCAN", "before_relaxation": {"source": "a calculated one from the Alexandria database", "space_group": "Fmm2", "cell": {"a": 7.99, "b": 10.354, "c": 8.234}, "sites": [["Tl", "8b", 0.25, 0.25, 0], ["Ge", "4a", 0, 0, 0.2391], ["F", "8c", 0, 0.2047, 0.2788], ["F", "8d", 0.1752, 0, 0.3927]]}}, "values": {"formation_energy_eV_per_atom": -2.025, "energy_above_hull_meV_per_atom": 96, "cohesive_energy_eV_per_atom": 3.68, "band_gap_eV": 2.96, "gap_is_direct": false, "least_direct_gap_eV": 3.31, "density_g_per_cm3": 5.83, "volume_Å3_per_atom": 22.69, "magnetic_order": "none", "formation_energy_with_spin_orbit_eV_per_atom": -1.969, "band_gap_with_spin_orbit_eV": 2.67, "least_direct_gap_with_spin_orbit_eV": 3.03, "dimensions_of_bonding": 3, "is_polar": true, "nearest_neighbours_Å": {"Ge–F": 1.84, "Tl–F": 2.69}, "neighbours": {"Tl": "6 F (2 at 2.69, 2 at 2.74 and 2 at 3.04 Å)", "Ge": "4 F (2 at 1.84 and 2 at 2.09 Å, the nearest two 97° apart) [GeF₄, all to one side, with angles of 82, 97 and 157°]", "F1": "1 Ge at 2.09 Å and 4 Tl (2 at 2.69 and 2 at 3.04 Å)", "F2": "1 Ge at 1.84 Å and 2 Tl at 2.74 Å"}, "shortest_distances_of_other_pairs_Å": {"Tl–Ge": 3.68, "Tl–Tl": 3.9}, "lowest_mixture_of_other_formulas": [{"formula": "Tl2GeF6", "space_group": "P-3m1", "share_of_atoms": 0.643, "formation_energy_eV_per_atom": -2.462, "structure_is_from": "the Materials Project"}, {"formula": "TlF", "space_group": "Pbcm", "share_of_atoms": 0.286, "formation_energy_eV_per_atom": -1.882, "structure_is_from": "the Materials Project"}, {"formula": "Ge", "share_of_atoms": 0.071}], "energy_above_that_mixture_meV_per_atom": 96}, "notes_on_the_results": {"notes": ["Through its 6 F, Tl shares edges with 4 Tl and 2 Ge, and corners with 6 Tl (Tl–F–Tl 131 to 161°) and 2 Ge. Through its 4 F, Ge shares edges with 4 Tl, and corners with 4 Tl.", "No moments survive from a start with parallel spins.", "The band gap is indirect, from a point near k = (0, 0, 0.33) to the zone-boundary point k = (0, 0, 1). The least direct gap lies at a point near k = (0, 0, 0.83). Here k is in the reciprocal axes of the conventional cell."]}, "run_times": {"relaxation_and_ground_state": ["The learned potential PET-MAD, first guess at the structure, which DFT may not use (7 atoms): 14 s on 4 vCPUs (Intel Xeon).", "Our DFT code, r²SCAN single point, 2 runs (7 atoms): 7 s (4×4×4 k-mesh, spin-polarised) and 8 s (45 k-points) on 4 vCPUs.", "Our DFT code, r²SCAN relaxation (7 atoms, 4×4×4 k-mesh, 8 steps): 11 s on 4 vCPUs (AMD EPYC).", "Our DFT code, r²SCAN relaxation (7 atoms, 245 k-points, 2 steps): 6 s on 16 vCPUs (Intel Xeon).", "Our DFT code, r²SCAN single point with band energies, 2 runs (7 atoms, 4×4×4 k-mesh): 15 s (bands at 42 k-points) and 20 s (bands at 85 k-points) on 4 vCPUs (Intel Xeon).", "Our DFT code, r²SCAN+SOC single point with band energies (7 atoms, 45 k-points, bands at 13 k-points): 23 s on 4 vCPUs (Intel Xeon).", "Our DFT code, r²SCAN+SOC single point with band energies (7 atoms, 45 k-points, with a search for the band edges over many further k-points): 14 s on 16 vCPUs (Intel Xeon).", "Together these used 12 vCPU-minutes."]}}